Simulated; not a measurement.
{"formula": "LaGaSe2", "space_group": "Pm", "property": "lattice thermal conductivity", "of": {"temperature_K": 300}, "method": {"name": "the phonons' Boltzmann equation with three-phonon, four-phonon and isotope scattering, and wave-like tunnelling between branches, on forces from r²SCAN+rVV10", "program": "The DFT code, phono3py 4.13 and FourPhonon 1.3, with our own scripts for the force constants", "known_error": "In our test of r²SCAN near 300 K on 44 crystals that are bonded in three dimensions, it lay typically 13% above single crystals' measured values and 50% above polycrystals', and one in ten was off by a factor of 2."}, "notes": ["The crystal is taken as perfectly ordered, and any mixing of its elements on one kind of site, as in a solid solution, would usually lower the conductivity, and greatly if their masses differ widely.", "The conductivity is a mean over directions, for the perfect lattice as it is at 0 K, whether or not that survives to this temperature.", "The force constants were fitted to the forces in 250 randomly displaced supercells, with Born charges found by perturbation theory with r²SCAN.", "The strongest bonds set the cubic forces' share, which says little of a loosely held atom.", "The carriers' medians are weighted by the heat that each mode carries, and that of the free path needn't be the product of the other two. These medians follow whichever modes still carry the heat, so more scattering can raise them.", "Branches are counted from the lowest at each wavevector.", "The phonons' mesh has 3,757 wavevectors, and a listed mode's share of the heat is that of all its equivalent wavevectors together. The modes nearest Γ also stand for the longer waves that the mesh misses, so their shares, and those of the lowest frequencies, depend on the mesh.", "Tunnelling between branches is in the conductivity, and is left out of the shares of the heat and of the medians.", "The grains' walls are taken to scatter every phonon. The values by axis within one grain include tunnelling.", "An element's sites are numbered in the order in which the structure lists them.", "Wavevectors q are in the reciprocal axes of the conventional cell."], "caution": "The crystal's structure or ground state is in some doubt; see the notes after the results.", "structure": {"cell": {"a": 4.212, "b": 4.24, "c": 5.866, "beta": 110.11}, "sites": [["La", "1a", 0, 0, 0], ["Ga", "1b", 0.3267, 0.5, 0.4151], ["Se", "1a", 0.7149, 0, 0.4231], ["Se", "1b", 0.4369, 0.5, 0.8574]], "relaxed_in": "r²SCAN+rVV10", "starting_structure": "a calculated one from the Alexandria database"}, "values": {"conductivity_W_per_m_K": 3.5, "conductivity_by_axis_W_per_m_K": {"a": 3.5, "b": 3.4, "c": 4.0}, "principal_conductivities_W_per_m_K": [3.2, 3.4, 4.0], "isotopically_pure_conductivity_W_per_m_K": 3.6, "conductivity_in_100_nm_grains_W_per_m_K": 2.5, "conductivity_by_axis_within_one_100_nm_grain_W_per_m_K": {"a": 2.5, "b": 2.5, "c": 2.7}, "frequency_below_which_heat_is_carried_in_100_nm_grains_cm-1": {"50%": 61, "90%": 122}, "percent_of_heat_by_the_lowest_three_branches_in_100_nm_grains": 71, "lattice_thermal_diffusivity_mm2_per_s": 2.2, "isochoric_heat_capacity_MJ_per_m3_K": 1.62, "heat_carriers": {"median_free_path_nm": 28, "median_speed_km_per_s": 2.3, "median_lifetime_ps": 11, "percent_of_heat_capacity_that_carries_half_the_heat": 1.6}, "frequency_below_which_heat_is_carried_cm-1": {"50%": 51, "90%": 113}, "percent_of_heat_by_frequency_cm-1": {"0 to 20": 14, "20 to 40": 23, "40 to 60": 24, "60 to 80": 14, "80 to 100": 10, "100 to 120": 8, "120 to 140": 4, "over 140": 4}, "percent_of_heat_by_branch": {"1": 26, "2": 25, "3": 27, "4": 6, "5": 7, "6": 3, "7 to 12": 5}, "modes_that_carry_the_most_heat": [{"branch": 3, "at": "q = (0, 1/17, 1/13)", "equivalent_wavevectors": 4, "frequency_cm-1": 29, "speed_km_per_s": 4.4, "lifetime_ps": 38, "percent_of_heat": 1.5}, {"branch": 3, "at": "q = (0, 0, 1/13)", "equivalent_wavevectors": 2, "frequency_cm-1": 22, "speed_km_per_s": 4.8, "lifetime_ps": 57, "percent_of_heat": 1.4}, {"branch": 3, "at": "q = (1/17, 0, −1/13)", "equivalent_wavevectors": 2, "frequency_cm-1": 24, "speed_km_per_s": 4.4, "lifetime_ps": 59, "percent_of_heat": 1.4}, {"branch": 1, "at": "q = (0, 1/17, 0)", "equivalent_wavevectors": 2, "frequency_cm-1": 12, "speed_km_per_s": 2.6, "lifetime_ps": 170, "percent_of_heat": 1.4}, {"branch": 3, "at": "q = (1/17, 0, 0)", "equivalent_wavevectors": 2, "frequency_cm-1": 20, "speed_km_per_s": 3.9, "lifetime_ps": 69, "percent_of_heat": 1.3}, {"branch": 2, "at": "q = (0, 0, 1/13)", "equivalent_wavevectors": 2, "frequency_cm-1": 12, "speed_km_per_s": 2.6, "lifetime_ps": 170, "percent_of_heat": 1.3}, {"branch": 3, "at": "q = (0, 1/17, 0)", "equivalent_wavevectors": 2, "frequency_cm-1": 19, "speed_km_per_s": 4.0, "lifetime_ps": 66, "percent_of_heat": 1.3}, {"branch": 3, "at": "q = (1/17, 1/17, −1/13)", "equivalent_wavevectors": 4, "frequency_cm-1": 33, "speed_km_per_s": 4.4, "lifetime_ps": 27, "percent_of_heat": 1.1}], "heat_capacity_weighted_anharmonic_linewidth_percent_of_frequency": 1.6, "cubic_forces_at_classical_thermal_displacements_percent_of_harmonic": 17, "four_phonon_percent_of_heat_carrying_phonons_scattering": 6, "tunnelling_percent_of_conductivity": 2}, "ground_state": {"method": "r²SCAN+rVV10", "program": "dft", "energy_above_hull_meV_per_atom": 28, "magnetic_order": "none"}, "notes_on_the_results": {"notes": ["The direction of the lowest principal value lies 14° from the normal to b and c.", "The conductivity would be 7% higher without four-phonon scattering, and 1% lower in the relaxation-time approximation.", "Our own correction for the longest sound waves, which phono3py's mesh samples poorly, gives 8% of the conductivity.", "By the fitted force constants, the lowest optical mode at Γ is 80 cm⁻¹, moving the atoms mostly along a, with 58% of its kinetic energy on Ga, 22% on La and 19% on Se (12% on Se2); and the lowest mode of the waves that double the cell, at q = (0, 0, 1/2), is 57 cm⁻¹, moving the atoms mostly along b, with 51% of its kinetic energy on La, 27% on Se (16% on Se2 and 11% on Se1) and 22% on Ga. A mode can be low because its atoms are heavy, so these shares needn't show which atom is held most loosely.", "A separate calculation of its harmonic spectrum, by frozen waves, found no imaginary mode at its own wavevectors.", "The remaining notes are on the crystal's structure and ground state.", "At its size, the gap in r²SCAN+rVV10 is typically 20 to 40% too narrow, by our tests, and can be under half the real one."]}, "run_times": {"this_property": ["Drawing of randomly displaced supercells: 1 s on 4 vCPUs (AMD EPYC).", "r²SCAN+rVV10 single point, 254 runs: from 5 s (16 atoms, 12 k-points) to 97 s (32 atoms, 3×3×3 k-mesh) on 4 vCPUs, summing to 90 min.", "r²SCAN DFPT permittivity and Born charges with their ground state (4 atoms, 216 k-points, further k-points of its own for the field's response): 49 s on 4 vCPUs (AMD EPYC 9R45).", "phono3py and FourPhonon, phonon Boltzmann transport with three-phonon scattering and randomly sampled four-phonon processes, after a fit of force constants to given forces (4 atoms, 3,757 three-phonon q-points): 5.8 min on 16 vCPUs (AMD EPYC).", "Together these used 7.6 vCPU-hours."]}}